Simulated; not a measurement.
{"formula": "Ti3WCo2", "space_group": "P4/mmm", "property": "Bader charges", "method": {"name": "r²SCAN, with Bader's analysis of the density", "program": "our DFT code", "known_error": "In our tests on over 100 crystals, our DFT code's and VASP's mean charges of an element differed by 0.01 e in the median, and by about 0.3 e at most, in perchlorates, where our DFT code's match a calculation with all the electrons."}, "notes": ["Sites are numbered by element in the order of the structure's list, and are given only where an element's atoms differ by 0.05 e or more.", "A Bader charge is not an oxidation state: in a salt it's usually smaller, and in an alloy it also counts how the atoms share the space.", "Our own script averages the atoms' charges, and gives any maximum of the density on a bond between two like atoms of a non-metal or metalloid to those atoms.", "Electrons between the atoms, as in an electride, count as an atom's unless the density has a maximum there.", "The values leave out spin–orbit coupling.", "The remaining notes are on the crystal's structure and ground state.", "r²SCAN puts the magnetic metals Cr, Fe and Co too low in energy beside many of their compounds, so one that has been made can seem unstable, most of all where that element is among its competing phases.", "r²SCAN can give a metal moments that are too large, or that the real one lacks, and can choose the wrong order."], "caution": "The crystal's structure or ground state is in some doubt; see the notes after the results.", "values": {"mean_charges_e": {"Ti": 1.26, "W": -1.28, "Co": -1.25}, "charges_of_unlike_sites_e": {"Ti1": 1.32, "Ti2": 1.23}, "mean_basin_volumes_Å3": {"Ti": 10.0, "W": 21.3, "Co": 17.1}}, "structure": {"cell": {"a": 3.045, "c": 9.224}, "sites": [["Ti", "1a", 0, 0, 0], ["Ti", "2g", 0, 0, 0.3232], ["W", "1d", 0.5, 0.5, 0.5], ["Co", "2h", 0.5, 0.5, 0.1573]], "relaxed_in": "r²SCAN", "starting_structure": "a calculated one from the Alexandria database"}, "ground_state": {"method": "r²SCAN", "program": "our DFT code", "energy_above_hull_meV_per_atom": 63, "magnetic_order": "ferromagnetic", "kind_of_order_is_decided_in_this_method": false}, "notes_on_the_results": {"notes": ["The remaining notes are on the crystal's structure and ground state.", "The magnetic order is undecided, since the lowest states are too close to rank with confidence."]}, "run_times": {"this_property": ["Our DFT code, r²SCAN single point with Bader charges (6 atoms, 1,024 k-points, spin-polarised): 58 s on 4 vCPUs (AMD EPYC)."]}}